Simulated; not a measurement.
{"material": "amorphous C₅₄H₃₇Si₉ at 2.378 g/cm³", "nominal_atomic_percent": {"C": 54.0, "H": 37.0, "Si": 9.0}, "how_its_cells_were_made": "Learned potentials (NEPs) cooled 6 melts of about 135 atoms (starting temperature 4000 K) at 8.8 to 140 K/ps, at the stated density. Of several coolings of each, the amorphous one of lowest energy was annealed by the learned potential PET-MAD. The amorphous ones were 6 from NEP89. VASP, in r²SCAN+rVV10 without spin, then relaxed each glass's atoms at 0 K. Springs hindered gas molecules from forming while it was hot. The density is an input. So fast a quench leaves far more dangling bonds than a real film has, and the composition may really crystallise or unmix.", "cell": "Number 3 of 6. One cell's values scatter about the glass's.", "atoms_in_the_cell": {"C": 73, "H": 50, "Si": 12}, "structure": {"method": "A learned potential's quench, last relaxed in r²SCAN+rVV10 by our DFT code.", "cubic_cell_side_angstrom": 9.593, "positions_angstrom": {"C": [[1.9, 4.48, 0.46], [5.81, 7.71, 0.63], [7.75, 3.79, 3.87], [8.36, 1.26, 5.15], [8.73, 9.52, 0.7], [8.98, 1.52, 8.47], [6.42, 3.77, 7.33], [6.99, 2.36, 7.15], [6.27, 6.6, 6.65], [6.43, 4.28, 0.07], [0.25, 9.0, 4.74], [8.93, 5.16, 6.8], [1.92, 0.42, 6.11], [1.29, 2.67, 2.05], [9.03, 0.06, 5.84], [4.03, 9.24, 8.87], [8.4, 5.7, 5.49], [4.64, 1.27, 6.32], [6.68, 8.77, 5.81], [4.3, 8.04, 6.03], [0.09, 7.5, 2.76], [2.11, 1.84, 0.03], [0.36, 1.71, 7.41], [7.56, 2.26, 5.9], [8.06, 5.53, 1.4], [3.79, 2.77, 1.47], [2.47, 9.38, 3.62], [0.36, 3.56, 2.81], [1.59, 9.37, 4.81], [8.1, 5.59, 8.04], [8.71, 5.01, 4.16], [6.24, 9.59, 4.69], [7.24, 3.36, 5.14], [3.26, 1.03, 3.02], [5.15, 8.2, 8.92], [7.4, 6.8, 7.58], [5.06, 0.81, 4.99], [9.32, 2.05, 4.33], [3.51, 1.86, 0.31], [6.88, 4.88, 1.31], [7.42, 0.73, 4.12], [2.19, 1.93, 6.01], [5.0, 3.95, 7.92], [4.29, 1.48, 4.02], [3.65, 2.4, 6.01], [0.43, 4.7, 3.52], [1.36, 3.05, 0.57], [7.94, 8.8, 6.38], [1.42, 0.67, 9.46], [1.19, 5.29, 9.01], [8.18, 7.89, 7.42], [6.58, 6.25, 4.0], [5.1, 4.77, 9.17], [4.35, 0.81, 0.07], [3.06, 7.43, 1.16], [3.85, 2.64, 4.59], [8.06, 2.08, 1.97], [2.99, 3.41, 3.72], [7.34, 4.35, 8.44], [2.73, 2.48, 2.56], [6.42, 4.31, 5.85], [6.88, 5.75, 5.47], [9.56, 0.77, 9.43], [1.33, 2.54, 7.06], [9.18, 8.6, 3.58], [3.04, 6.34, 4.2], [5.73, 7.86, 6.19], [8.69, 2.83, 3.17], [8.27, 0.59, 1.93], [8.2, 9.55, 3.13], [0.57, 0.38, 6.81], [5.59, 0.81, 0.86], [7.49, 1.53, 8.26]], "H": [[4.76, 2.58, 1.92], [0.82, 1.68, 2.06], [5.47, 6.0, 7.07], [6.37, 0.22, 0.43], [9.13, 7.91, 7.94], [1.82, 4.58, 5.81], [1.54, 3.52, 7.42], [5.14, 5.81, 8.92], [5.51, 1.56, 6.98], [7.01, 2.36, 2.01], [3.62, 0.57, 2.11], [2.08, 3.72, 4.23], [5.37, 4.22, 5.5], [4.77, 7.33, 8.39], [5.96, 8.59, 8.3], [1.91, 8.99, 2.78], [8.15, 3.64, 8.62], [1.78, 2.25, 5.07], [9.06, 4.08, 6.76], [3.67, 3.24, 6.65], [4.34, 4.49, 7.24], [6.28, 3.21, 0.24], [6.9, 7.74, 0.52], [2.33, 6.79, 1.65], [4.57, 2.98, 8.16], [0.16, 2.81, 4.97], [5.81, 7.0, 3.92], [0.52, 1.43, 3.94], [5.95, 1.82, 0.92], [8.7, 6.75, 5.42], [3.6, 7.99, 1.91], [0.59, 9.2, 7.57], [7.15, 0.5, 8.12], [0.36, 3.07, 0.16], [5.47, 0.49, 1.89], [0.32, 5.61, 6.9], [6.95, 1.56, 3.62], [5.55, 8.25, 1.53], [7.04, 1.85, 9.19], [3.85, 5.42, 1.89], [3.88, 7.11, 6.44], [0.85, 6.61, 5.1], [5.98, 8.91, 3.87], [0.88, 4.59, 8.25], [4.77, 8.1, 3.22], [7.85, 9.22, 0.11], [5.59, 6.67, 0.85], [1.64, 4.92, 1.44], [8.43, 2.51, 1.05], [3.77, 6.8, 0.66]], "Si": [[2.23, 8.55, 9.47], [3.6, 9.48, 7.02], [3.7, 4.4, 0.69], [8.19, 6.39, 3.0], [2.23, 6.61, 8.07], [0.17, 7.96, 0.9], [6.21, 4.68, 3.03], [3.7, 8.08, 4.22], [9.13, 6.0, 9.56], [3.96, 4.94, 3.43], [1.28, 6.32, 3.6], [2.2, 6.0, 5.9]]}}, "density": {"method": "It's an input.", "g_per_cm3": 2.38}, "pressure": {"method": "The static pressure at that density, in r²SCAN+rVV10 by our DFT code.", "known_error": "It was within 1.5 GPa of VASP's in 19 films. It depends on the quench, and isn't a prediction of a deposited film's stress.", "caution": "Some of these results are doubtful; see the notes after them.", "gpa": 16.4, "notes_on_the_results": {"caution": ["At this density the quenched network is strongly compressed, so the values below aren't those of a film that is free of stress."]}}, "thermal_conductivity": {"method": "Calculated by the harmonic theory of Allen and Feldman, in r²SCAN+rVV10 without spin, by our plane-wave PAW DFT code. That relaxed the cell's atoms again at its volume, to 0.003 eV/Å, and found its force constants by perturbation theory, at 500 eV and the k-point (¼, ¼, ¼). They were interpolated to 4×4×4 wavevectors. The long-ranged forces of the Born charges are left out in this cell, where the filled and empty levels at that k-point, which may be a defect's, lie within 0.5 eV, and the levels there are smeared by 0.05 eV. A mode's diffusivity sums its couplings to the others by the heat flux, and we gave that sum's delta function a Gaussian's standard deviation of 2.4 meV, which is four spacings of the lower half of the modes. The modes have Bose–Einstein statistics, and the structure is frozen at every temperature. Anharmonicity, the long free paths of sound waves, any electrons' heat and a film's interfaces are left out.", "known_error": "It failed its check, and can read far too low. For 17 films of silicon nitride, silicon and carbon at room temperature, it gave a median 0.7 of the measured value, and 0.4 to 1.0 for eight in ten. It told them apart no better than one constant does. Hydrogenated silicon came out at a third of the measured value, and a bulk diamond-like carbon at under a tenth. Three carbon films read 0.8 to 1.5 at room temperature, and 0.4 to 0.9 at 100 K.", "cautions": ["Some of these results are doubtful; see the notes after them."], "at_300_k_w_per_m_k": 1.06, "along_x_y_and_z_at_300_k_w_per_m_k": [1.02, 1.02, 1.15], "by_temperature_w_per_m_k": {"100 K": 0.384, "150 K": 0.617, "200 K": 0.803, "250 K": 0.948, "300 K": 1.06, "400 K": 1.23, "500 K": 1.33, "600 K": 1.41}, "notes_on_the_results": {"cautions": ["In this cell, halving or doubling the Gaussian changes the value at 100 K by 19%."]}}, "run_times": ["r²SCAN+rVV10 relaxation, perturbation theory and Allen–Feldman sums in our DFT code (135 atoms): 567 s on 16 vCPUs (AMD EPYC)."]}